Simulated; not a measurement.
{"formula": "CdS", "space_group": "F-43m", "property": "the elastic constants, and the bulk, shear and Young's moduli", "method": {"name": "small strains, starting from the crystal as relaxed in PBE", "program": "our DFT code", "run_in": "PBE", "as_run": ["Our DFT code strained the relaxed crystal, in PBE."], "in_general": "The cell is strained slightly along each independent direction, its atoms are relaxed, and the elastic constants are read from the stresses, in the ground state's own method and magnetic order. The moduli are Hill's means for a dense polycrystal at 0 K. They say how a perfect crystal gives at first, and nothing of when it yields or breaks. Our DFT code, VASP or ABINIT gives the forces and stresses, and our own scripts fit the constants to them. Outside our DFT code they also relax the atoms, and they correct VASP's stress for its cutoff."}, "notes": ["Our DFT code strained the relaxed crystal, in PBE."], "values": {"bulk_modulus_in_GPa": 53, "shear_modulus_in_GPa": 18, "Young's_modulus_in_GPa": 47}, "structure": {"cell": {"a": 5.927}, "sites": [["Cd", "4a", 0, 0, 0], ["S", "4c", 0.25, 0.25, 0.25]], "relaxed_in": "PBE", "starting_structure": "a measured one from the Crystallography Open Database"}, "notes_on_the_results": {"notes": ["Elastic constants in GPa (atoms relaxed under strains of about 1%): C₁₁ = 66.5, C₁₂ = 46.8, C₄₄ = 25.8.", "A polycrystal, by Hill's mean: bulk modulus 53.4 GPa, shear modulus 17.5 GPa, Young's modulus 47.4 GPa, Poisson's ratio 0.35."]}, "run_times": {"this_calculation": ["Our DFT code, PBE relaxation in a fixed cell for the elastic constants, 2 runs (2 atoms, 7×7×7 k-mesh, 3 steps): 7 to 8 s each on 4 vCPUs (Intel Xeon)."]}}